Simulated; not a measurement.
{"formula": "CdS2", "space_group": "Pa-3", "property": "point defect", "of": {"defect": "N on S's site"}, "method": {"name": "HSE06 supercell at one k-point, with the atoms held where r²SCAN left them after a search in PBEsol, and corrected for its size", "program": "VASP 6.6.1, with our DFT code for the band gap and the permittivities, and pydefect 0.10.1 for the correction"}, "notes": ["Charges from +1 to −1 were calculated, in a supercell of 48 atoms whose images lie 11.0 Å apart. There, at one mean-value k-point, away from Γ, VASP relaxed ten defect structures with PBEsol, and then, with r²SCAN, the best at each charge that the defect held. A relaxation stops, often at its first step in the second functional, once it is predicted to gain under 4 meV more in the first or 8 meV in the second, and that gain is counted. One that runs out of steps may have up to 50 meV left. The size correction (after Kumagai and Oba) uses a static permittivity of 13.0.", "The remaining notes are on the crystal's structure and ground state.", "The gap in r²SCAN is typically 20 to 30% too narrow, by our tests."], "caution": "Some of these results are doubtful; see the notes after them.", "structure": {"cell": {"a": 6.346}, "sites": [["Cd", "4a", 0, 0, 0], ["S", "8c", 0.4054, 0.4054, 0.4054]], "relaxed_in": "r²SCAN", "starting_structure": "a calculated one from the Materials Project"}, "values": {"host_band_gap_eV": 2.2, "stable_charges": [1, -1], "transition_levels": [{"charges": "+1/-1", "above_valence_band_eV": 0.18, "below_conduction_band_eV": 2.02}]}, "ground_state": {"method": "r²SCAN", "program": "our DFT code", "energy_above_hull_meV_per_atom": 51, "magnetic_order": "none"}, "notes_on_the_results": {"notes": ["VASP then ran HSE06 on three of the defect's structures and on the perfect cell, with the atoms held. Those are the states that were stable in r²SCAN or might become so, and the hybrid hasn't tested any other charge. The valence-band top is the perfect cell's highest level, moved by r²SCAN's step from its k-point to the true top, and the gap of 2.2 eV is HSE06's by our DFT code.", "As the Fermi level rises through the gap, the defect's charge goes from +1 to −1. (+1/−1) lies 0.18 eV above the valence-band top and 2.02 eV below the conduction-band bottom. It takes more than one electron at once (negative U), and there the charge 0 lies 0.12 eV higher by a hydrogen-like estimate.", "Counting from the valence-band top, the study from r²SCAN's energies, in the same gap, has (+1/−1) at 0.09 eV.", "At a charge of −1, it has 1 S at 1.73 Å, where S had 1 S at 2.08 Å. At a charge of +1, it has 2 S at 1.63 to 1.74 Å, where S had 1 S at 2.08 Å, and lies 2.0 Å off the site, and one S atom has moved 0.8 Å off its site.", "At a charge of 0, HSE06 leaves a force of 0.7 eV/Å, net of any in the perfect cell, on an atom of a localised state that misses being stable by 0.31 eV, so that state might gain up to some tenths of an eV by relaxing.", "At a charge of +1 it has moved so far that it is really an interstitial beside a vacancy. Only the nearest neighbours are listed, so longer bonds may be left out."], "on_the_method": {"known_error": "Only two deep acceptors' levels were checked, which were 0.06 and 0.13 eV deeper than measured."}}, "run_times": {"this_property": ["Our DFT code, r²SCAN single point (12 atoms, 54 k-points): 6 s on 4 vCPUs (Intel Xeon).", "Our DFT code, HSE06 single point with band energies (12 atoms, 54 k-points, bands at 2 k-points): 40 s on 16 vCPUs (AMD EPYC).", "Our DFT code, r²SCAN single point with band energies (12 atoms, 5×5×5 k-mesh, bands at 4 k-points): 6 s on 4 vCPUs (AMD EPYC).", "Our DFT code, r²SCAN DFPT Γ-point phonons, permittivity and Born charges with their ground state (12 atoms, 54 k-points, further k-points of its own for the field's response): 17 s on 16 vCPUs (AMD EPYC).", "pydefect, finite-size charge corrections, 11 runs: 2 to 3 s each on 4 vCPUs (AMD EPYC), summing to 24 s.", "Its runs, timed or not, include those on the perfect crystal, and the semilocal search for the defect's structures."]}}